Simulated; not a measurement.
{"formula": "LaPdAgSn2", "space_group": "P4/nmm", "property": "optical response and colour of a metal", "method": {"name": "r²SCAN", "program": "dft", "known_error": "In our tests on 21 metals, its reflectance near 633 nm missed the measured one by 4 percentage points in the median, but by 19 to 28 in copper, TiN and AuAl₂, and in an earlier test by 38 in VN."}, "notes": ["The spectrum is that of independent particles, without local fields or spin–orbit coupling. The free electrons' damping isn't calculated, but taken as 0.1 eV. The transitions between bands are smeared by 0.1 eV, and their lifetimes, which would smooth peaks and dips, are left out.", "A reflectance is a flat surface's at normal incidence, and the colour is that of its mirror reflection in daylight. They and ε are means over polarisations. The film is free-standing and has that mean ε, and the sunlight is AM1.5G. The sphere is far smaller than the wavelength, and a value for a range is a mean over photon energy.", "r²SCAN puts the filled d bands of Ag too high, so any transitions from them begin too low, in a true metal by some tenths of an eV. r²SCAN misplaces the f levels of La, so the transitions from or to them are unreliable.", "The lowest plasmon is taken as the first energy at which ε₁ rises through zero with an ε₂ under 2, or under 5 if that zero is sharp. The strongest peak of energy loss can lie far higher. Over 8 eV ε₁ often grazes zero, so the plasmon can be many eV wide, and another zero could have counted. Its energy hasn't been tested against measurement."], "values": {"unscreened_plasma_energy_of_free_electrons_eV": 4.74, "least_unscreened_plasma_energy_over_polarisations_eV": 3.84, "polarisation_of_plasmon_and_onset": "across c", "lowest_plasmon_eV": 12.07, "interband_onset_eV": null, "reflectance_percent": {"450 nm": 43, "550 nm": 49, "633 nm": 51, "650 nm": 52}, "permittivity_at_633_nm": {"ε1": -1.4, "ε2": 16}, "interband_ε2": {"0.5 eV": 47, "0.75 eV": 30, "1 eV": 19, "1.25 eV": 15, "1.5 eV": 16, "2 eV": 15, "3 eV": 11, "5 eV": 7.6}, "plasmonic_quality_−ε1/ε2_at_633_nm": 0.09, "colour_CIELAB": {"L*": 75, "a*": 1, "b*": 6, "C*": 6}, "sunlight_absorbed_by_an_opaque_piece_percent": 44, "daylight_through_a_10_nm_film_percent": 32, "width_of_hyperbolic_range_eV": 0.0, "absorption_of_a_small_sphere_in_water_um2_per_um3": {"400 to 700 nm": 20, "700 to 1350 nm": 7.8}, "mean_interband_ε2_from_800_to_2500_nm": 23}, "structure": {"origin_choice": 2, "cell": {"a": 4.598, "c": 11.144}, "sites": [["La", "2c", 0.25, 0.25, 0.2517], ["Pd", "2c", 0.25, 0.25, 0.6237], ["Ag", "2a", 0.75, 0.25, 0], ["Sn", "2b", 0.75, 0.25, 0.5], ["Sn", "2c", 0.25, 0.25, 0.8577]], "relaxed_in": "r²SCAN", "starting_structure": "a calculated one from the Open Quantum Materials Database"}, "ground_state": {"method": "r²SCAN", "program": "dft", "energy_above_hull_meV_per_atom": 0, "magnetic_order": "none"}, "notes_on_the_results": {"notes": ["The free electrons' plasma energy is 4.74 eV (5.1 across c and 3.8 along c). The plasmon is given for light polarised across c, where the crystal conducts best. That polarisation's ε₁ first rises through zero at 1.43 eV, but with an ε₂ of 17 that is too damped to count as a plasmon. The lowest zero that is sharp, or has little loss, is the plasmon at 12.07 eV.", "For light polarised across c, the ε₂ of the transitions between bands is already over 1 at 0.3 eV, the lowest energy that is looked at, so no onset is given. A clear window, in which it stays under 1 just above the plasmon, is looked for only where the plasmon lies under 5 eV.", "At 633 nm, depending on the polarisation, it reflects 53% across c and 47% along c, a contrast of 6 points.", "The absorption of a small sphere of it in water has no strong, clear peak between 0.5 and 5 eV, but rises to 66 μm² per μm³ by 5 eV. The sphere's plasmon needs ε₁ near −3.5 and a small ε₂.", "From 2.10 eV to 2.79 eV, ε₁ is negative for one polarisation and positive for another, and that is the widest of several such stretches. But to count as hyperbolic it has to be larger in size than ε₂ in both, and no such range is 0.05 eV wide. Within that stretch it comes nearest at 2.39 eV, where ε is −2.0 + 12i across c and 2.0 + 12i along c."]}, "run_times": {"this_property": ["r²SCAN single point with independent-particle optics (10 atoms, 256 k-points, 128-point k-mesh for the optics, 178 bands, k·p interpolation between the k-points): 2.0 min on 4 vCPUs (AMD EPYC)."]}}